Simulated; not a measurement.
{"formula": "C10H18F6N4Si", "space_group": "P2_1/c", "property": "spin–orbit splittings at the band edges", "method": {"name": "r²SCAN with spin–orbit coupling", "program": "dft", "known_error": "In our tests on 11 semiconductors with no atom heavier than tellurium, r²SCAN's split-off energies were typically 5% under the measured ones (in Carrier and Wei, arXiv:cond-mat/0403409), while its gaps are usually too narrow, and its spin splittings have had only one test against measurement (Sakano et al., arXiv:1205.3005)."}, "notes": ["The bands, and so the gap, were made self-consistent with spin–orbit coupling, with no atom moved.", "The crystal has an inversion, which with time reversal keeps every level twofold, so no band's spins are split.", "Coordinates of k are in the reciprocal axes of the conventional cell.", "The remaining notes are on the crystal's structure and ground state.", "In a crystal of molecules, the gap in r²SCAN+rVV10 was typically 35 to 45% narrower than by G₀W₀ in our tests."], "values": {"r²SCAN_gap_without_the_coupling_eV": 4.89, "r²SCAN_gap_with_the_coupling_eV": 4.89, "valence_top_at": "zone-boundary point k = (0.5, 0, 0)", "conduction_bottom_at": "Γ", "valence_spin_splitting_meV": 0, "valence_spin_splitting_coefficient_α_eV_Å": 0, "conduction_spin_splitting_meV": 0, "conduction_spin_splitting_coefficient_α_eV_Å": 0}, "structure": {"cell": {"a": 8.195, "b": 9.543, "c": 11.626, "beta": 134}, "sites": [["N", "4e", 0.0089, 0.0194, 0.3629], ["N", "4e", 0.3139, 0.6041, 0.0305], ["H", "4e", -0.0053, 0.7075, 0.8525], ["H", "4e", 0.1562, 0.2236, 0.4541], ["H", "4e", 0.2627, 0.5335, 0.3836], ["H", "4e", 0.2471, 0.6674, 0.2681], ["H", "4e", 0.3388, 0.4968, 0.2749], ["H", "4e", 0.3604, 0.6829, 0.579], ["H", "4e", 0.4192, 0.2062, 0.2589], ["H", "4e", 0.4399, 0.2359, 0.4189], ["H", "4e", 0.4477, 0.5637, 0.8292], ["Si", "2a", 0, 0, 0], ["C", "4e", 0.0902, 0.6108, 0.9048], ["C", "4e", 0.1852, 0.112, 0.4642], ["C", "4e", 0.2267, 0.5563, 0.2761], ["C", "4e", 0.378, 0.0343, 0.5698], ["C", "4e", 0.4635, 0.725, 0.1132], ["F", "4e", 0.0684, 0.0945, 0.1518], ["F", "4e", 0.13, 0.6422, 0.6221], ["F", "4e", 0.2484, 0.0488, 0.0581]], "relaxed_in": "r²SCAN+rVV10", "starting_structure": "a measured one from the Crystallography Open Database"}, "ground_state": {"method": "r²SCAN+rVV10", "program": "dft", "energy_above_hull_meV_per_atom": 163, "magnetic_order": "none"}, "notes_on_the_results": {"notes": ["Without the coupling, neither edge is a threefold level that lies clear of the other bands, so no split-off energy is given.", "The remaining notes are on the crystal's structure and ground state.", "Its volume ends 7% smaller than in the measured structure from which it began. The calculation leaves out thermal and zero-point expansion."]}, "run_times": {"this_property": ["r²SCAN single point, 2 runs (78 atoms): 7 s (16 k-points) and 18 s (72 k-points) on 16 vCPUs (AMD EPYC).", "r²SCAN single point with band energies, 3 runs (78 atoms, 16 k-points): from 15 s (bands at 35 k-points) to 24 s (bands at 69 k-points) on 16 vCPUs, summing to 61 s.", "r²SCAN+SOC single point with band energies (78 atoms, 16 k-points, with a search for the band edges over many further k-points): 38 s on 16 vCPUs (AMD EPYC).", "Together these used 33 vCPU-minutes."]}}